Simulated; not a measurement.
{"formula": "TlMn2Br6", "space_group": "P-31m", "property": "refractive index and optical absorption", "method": {"name": "r²SCAN+U+rVV10 by independent particles, moved to HSE06's gap, without excitons, local fields, phonons or spin–orbit coupling", "program": "dft", "known_error": "We have no test on magnets, and in our tests on 54 other crystals with direct gaps over 1.2 eV, it missed the refractive index measured below the gap by 3% on average."}, "notes": ["In a magnet one shift for all transitions is crude, and those within an ion's own shell, which colour many such crystals, are missing. If p, d or f levels of Tl form a band edge, spin–orbit coupling mixes them, which can brighten a weak or forbidden transition, though not one that parity forbids.", "HSE06 can hold up moments and open a false gap in a compound that is really a metal, as many with one d electron or a mixed valence are.", "The onsets share the error of HSE06's gap. In our tests on 44 magnetic insulators of 3d metals, HSE06 missed the measured gap, mostly an edge of absorption, by 0.7 eV on average, and was usually too wide.", "The remaining notes are on the crystal's structure and ground state.", "In our tests on five chlorides and bromides, the gap in r²SCAN with a U was up to 1.5 eV too narrow.", "r²SCAN+U+rVV10 can choose the wrong magnetic order, or give one to a crystal that really has none."], "caution": "Some of these results are doubtful; see the notes after them.", "values": {"refractive_index_at_long_wavelengths": 2.77, "electronic_permittivity": 7.68, "refractive_index_at_589_nm": 1.66, "refractive_index_at_589_nm_by_polarisation": {"across c": 1.75, "along c": 1.47}, "birefringence_at_long_wavelengths": 0.133, "birefringence_at_589_nm": 0.279, "abbe_number": null, "onset_of_direct_absorption_at_1_per_μm_eV": 0.83, "onset_above_band_gap_eV": 0.26, "onset_of_direct_absorption_at_10_per_μm_eV": 0.86, "direct_absorption_at_589_nm_per_μm": 8.0, "efficiency_of_an_ideal_solar_cell_0.5_μm_thick_by_direct_absorption_percent": 14.9}, "structure": {"cell": {"a": 6.855, "c": 13.157}, "sites": [["Tl", "1a", 0, 0, 0], ["Tl", "1b", 0, 0, 0.5], ["Mn", "4h", "1/3", "2/3", 0.2588], ["Br", "6k", 0.3452, 0, 0.3807], ["Br", "6k", 0.3681, 0, 0.8493]], "relaxed_in": "r²SCAN+U+rVV10 (U = 1.7 eV on Mn)", "starting_structure": "a calculated one from the Alexandria database"}, "ground_state": {"method": "r²SCAN+U+rVV10", "program": "dft", "energy_above_hull_meV_per_atom": 55, "magnetic_order": "antiferromagnetic"}, "notes_on_the_results": {"notes": ["Every transition is moved up by 0.33 eV, which makes the least direct gap 0.83 eV, as in HSE06. The band gap in HSE06 is 0.58 eV, and without phonons nothing is absorbed between the two.", "The transition across r²SCAN+U+rVV10's least direct gap is weak: its Kane energy 2|p|²/m is 0.23 eV, as a mean over polarisations (0.35 across c and 0.00 along c). That is summed over the 4 transitions within about 0.03 eV of the lowest. The first transition at that point whose mean Kane energy is 1 eV or more lies 1.06 eV higher. But absorption is strong just above that gap, so the transition across the least direct gap doesn't describe the edge.", "The polarisations' onsets lie close together: their spread, from where one reaches 1 per μm to where all do, is 0.01 eV.", "Up to 8 eV, the mean ε₂, smoothed by 0.1 eV, has peaks of 11 at 0.9 eV, 4.5 at 1.6 eV, 1.8 at 2.9 eV and 4.7 at 6.1 eV.", "Light of 589 nm lies above the direct gap, so the index there is the real part of a complex one, which we haven't tested and which can change fast with the wavelength. The mean index rises by 0.3053 from 656 to 486 nm, for an Abbe number of 2.2, which doesn't count, since the crystal absorbs at or near those wavelengths.", "Sunlight (AM1.5G) offers 63.3 mA/cm² above the band gap of 0.58 eV, of which a film 500 nm thick on a mirror, with no reflection at its front, absorbs 52.6 by direct transitions. With only the radiative loss of a perfect absorber with that gap, a film's efficiency would be 14.9%.", "The remaining notes are on the crystal's structure and ground state.", "The crystal's relaxation began in space group P-31m with 9 atoms in the primitive cell, and didn't keep that symmetry.", "Against the structure on which the magnetic orders were first compared, the lowest one's relaxation strains the crystal by up to 1.6% and shifts atoms by up to 0.24 Å.", "The ground state's band edges weren't searched for again with spin–orbit coupling, so its gap with that may be too wide."]}, "run_times": {"this_property": ["HSE06 single point with band energies, 3 runs (36 atoms, 9 k-points, spin-polarised): from 2.1 min (bands at 5 k-points) to 2.8 min (bands at 6 k-points) on 32 vCPUs (Intel Xeon), summing to 7.3 min.", "PBEsol+U single point, 2 runs (36 atoms, 9 k-points, spin-polarised): 33 to 45 s each on 4 vCPUs (Intel Xeon).", "PBEsol+U search for the lowest filling of the orbitals (36 atoms, 9 k-points, spin-polarised, light settings): 2.8 min on 4 vCPUs (Intel Xeon).", "r²SCAN+U+rVV10 single point with independent-particle optics (36 atoms, 128 k-points, 397 bands, k·p interpolation between the k-points, spin-polarised): 5.8 min on 16 vCPUs (Intel Xeon).", "r²SCAN+U+rVV10 single point with independent-particle optics (36 atoms, 128 k-points, 1 k-point for the optics, 96 empty bands, spin-polarised): 2.7 min on 16 vCPUs (Intel Xeon).", "Together these used 6.4 vCPU-hours."]}}